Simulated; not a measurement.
{"formula": "Bi2CoTiO6", "space_group": "P2_1/c", "property": "lattice thermal conductivity", "of": {"temperature_K": 300}, "method": {"name": "harmonic phonons by finite displacements in r²SCAN+U", "program": "Our DFT code for the forces and phonopy 4.13 for the interpolation, with our own scripts for the force constants and sums", "known_error": "In our tests of r²SCAN, 11 of 136 crystals with a measured structure had an imaginary mode, and in 7 crystals whose lowest mode was at 20i to 73i cm⁻¹, VASP's lay within 9 cm⁻¹ of it."}, "notes": ["Wavevectors q are in the reciprocal axes of the conventional cell.", "The vibrations are calculated without spin–orbit coupling, which can shift them with such heavy atoms.", "The remaining notes are on the crystal's structure and ground state.", "In our tests on oxides, the gap in r²SCAN with a U missed measured ones by 0.5 eV on average, and was about as often too wide as too narrow.", "With spin–orbit coupling a gap in r²SCAN+U is usually too narrow, so it needn't be nearer the real one than the gap without.", "r²SCAN+U can choose the wrong magnetic order, or give one to a crystal that really has none."], "caution": "The crystal's structure or ground state is in some doubt; see the notes after the results.", "values": {"conductivity_W_per_m_K": null}, "structure": {"cell": {"a": 5.443, "b": 5.721, "c": 9.48, "beta": 124.49}, "sites": [["Bi", "4e", 0.239, 0.0501, 0.7483], ["Co", "2a", 0, 0, 0], ["Ti", "2d", 0.5, 0, 0.5], ["O", "4e", 0.1549, 0.1849, 0.4547], ["O", "4e", 0.269, 0.7087, 0.4484], ["O", "4e", 0.3598, 0.033, 0.2571]], "relaxed_in": "r²SCAN+U (U = 2.3 eV on Co and 1.4 eV on Ti)", "starting_structure": "a calculated one from the Open Quantum Materials Database"}, "ground_state": {"method": "r²SCAN+U", "program": "our DFT code", "energy_above_hull_meV_per_atom": 35, "magnetic_order": "antiferromagnetic"}, "notes_on_the_results": {"notes": ["No conductivity was calculated, since the Boltzmann equation needs every phonon to be real.", "There are imaginary modes at 3 of the 8 wavevectors that were calculated. The lowest calculated mode is 39i cm⁻¹ at q = (1/2, 1/2, 1/2). It has 81% of its kinetic energy on Bi. So the crystal would distort at 0 K, unless zero-point motion prevents it. Heat can make such a structure stable, which harmonic phonons can't show.", "The remaining notes are on the crystal's structure and ground state.", "The ground state's band edges weren't searched for again with spin–orbit coupling, so its gap with that may be too wide."]}, "run_times": {"this_property": ["Our DFT code, r²SCAN+U single point, 146 runs (spin-polarised): from 97 s (40 atoms, 64 k-points) to 23 min (80 atoms, 32 k-points) on 16 vCPUs, summing to 17 h.", "Our DFT code, PBEsol+U single point, 3 runs (40 atoms, spin-polarised): from 15 s (24 k-points) to 66 s (96 k-points) on 16 vCPUs, summing to 1.8 min.", "Our DFT code, PBEsol+U search for the lowest filling of the orbitals (40 atoms, 9 k-points, spin-polarised, light settings): 13 min on 4 vCPUs (Intel Xeon).", "Our DFT code, PBEsol+U relaxation (40 atoms, 24 k-points, spin-polarised, 7 steps): 32 s on 16 vCPUs (AMD EPYC).", "Our DFT code, PBEsol+U single point with band energies, 2 runs (40 atoms, 96 k-points, spin-polarised): 26 s (bands at 11 k-points) and 43 s (bands at 61 k-points) on 16 vCPUs (AMD EPYC).", "Our DFT code, PBEsol+U DFPT permittivity and Born charges with their ground state (40 atoms, 32 k-points, further k-points of its own for the field's response, spin-polarised): 4.7 min on 16 vCPUs (AMD EPYC).", "phonopy, phonon spectrum and thermal properties from given force constants (20 atoms): 19 s on 4 vCPUs (Intel Xeon).", "phonopy, phonon density of states from given force constants (20 atoms): 5 s on 4 vCPUs (Intel Xeon).", "Together these used 267 vCPU-hours."]}}